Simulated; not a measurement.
{"series": "elimination from an adsorbed fragment, as the cover of the other sites changes (reaction: SiH₂* → Si* + H₂(g); crystal: Si; face: (001)-2×1; top layers: with its top layer of Ge; bridging the two atoms of one dimer (Ge and Ge))", "what_changes": "the cover of the other sites", "about": "These values are gathered from the members' own records, and the series may have further members that aren't given here. A pair of members is compared in the methods that have both. The methods disagree on it if two put it in opposite orders, each by more than any stated margin, and it's otherwise too close to tell if one is within that margin. Signs are counted likewise. A percentage is null where the mean size is within the margin. Agreement between methods doesn't show that they're right.", "quantities": [{"quantity": "the barrier from the lowest earlier minimum on the surface to the saddle, in eV", "methods_and_checks": [{"for": ["H"], "about": "Plane-wave PAW DFT on slabs in the DFT code, with no zero-point terms. A learned potential proposed the structures, r²SCAN+rVV10 converged them, and any other method is a single point on those. This sort of step hasn't been checked against measurements. Where 17 of our saddles' energies from the gas were set against experiments, mostly for small molecules on silicon and metals, r²SCAN+rVV10 was off by 0.38 eV on average (70% of their mean size), and too low in 16. On the same structures the error was 0.30 eV (55%) in rev-vdW-DF2, 0.28 eV (51%) in RPBE. RPBE has no dispersion term, so can put a state that dispersion binds, as it does a large adsorbed molecule, far too high. The methods' agreement is therefore also counted without it. A value “on a cluster” is a hybrid's on the slab, corrected to the named method on a cluster that is cut from it, and so isn't independent of that hybrid's."}, {"for": ["none"], "about": "Plane-wave PAW DFT on slabs in the DFT code, with no zero-point terms. A learned potential proposed the structures, r²SCAN+rVV10 converged them, and any other method is a single point on those. This sort of step hasn't been checked against measurements. Where 17 of our saddles' energies from the gas were set against experiments, mostly for small molecules on silicon and metals, r²SCAN+rVV10 was off by 0.38 eV on average (70% of their mean size), and too low in 16. On the same structures the error was 0.30 eV (55%) in rev-vdW-DF2, 0.28 eV (51%) in RPBE. RPBE has no dispersion term, so can put a state that dispersion binds, as it does a large adsorbed molecule, far too high. The methods' agreement is therefore also counted without it."}], "members": [{"member": "H", "note": "Its own record lists a doubt.", "r²SCAN+rVV10": 1.81, "CCSD(T) on a cluster": 1.92, "HSE06-D3(BJ)": 1.77, "rev-vdW-DF2": 1.66, "RPBE": 1.69, "ωB97M-V": 1.83}, {"member": "none", "note": "Its own record lists a doubt.", "r²SCAN+rVV10": 1.74, "HSE06-D3(BJ)": 1.79, "rev-vdW-DF2": 1.66, "RPBE": 1.68}], "agreement": {"margin": 0.03, "all methods but CCSD(T) on a cluster and RPBE": {"on_each_member's_sign": {"agree": 2, "disagree": 0}, "on_each_pair's_order": {"agree": 0, "disagree": 0, "too_close_to_tell": 1}}, "all methods": {"on_each_member's_sign": {"agree": 2, "disagree": 0}, "on_each_pair's_order": {"agree": 0, "disagree": 0, "too_close_to_tell": 1}}, "HSE06-D3(BJ) against r²SCAN+rVV10": {"on_each_member's_sign": {"agree": 2, "disagree": 0}, "on_each_pair's_order": {"agree": 0, "disagree": 0, "too_close_to_tell": 1}, "mean_difference": 0.005, "mean_absolute_difference_as_percent_of_the_mean_size": 2.5, "mean_absolute_difference_in_changes_between_members_as_percent_of_their_mean_size": 128.6}, "rev-vdW-DF2 against r²SCAN+rVV10": {"on_each_member's_sign": {"agree": 2, "disagree": 0}, "on_each_pair's_order": {"agree": 0, "disagree": 0, "too_close_to_tell": 1}, "mean_difference": -0.115, "mean_absolute_difference_as_percent_of_the_mean_size": 6.5, "mean_absolute_difference_in_changes_between_members_as_percent_of_their_mean_size": 100.0}, "RPBE against r²SCAN+rVV10": {"on_each_member's_sign": {"agree": 2, "disagree": 0}, "on_each_pair's_order": {"agree": 0, "disagree": 0, "too_close_to_tell": 1}, "mean_difference": -0.09, "mean_absolute_difference_as_percent_of_the_mean_size": 5.1, "mean_absolute_difference_in_changes_between_members_as_percent_of_their_mean_size": 85.7}}}, {"quantity": "the largest rise on the whole way from the reactants to the products, any desorption included, in eV", "methods_and_checks": [{"for": ["H"], "about": "Plane-wave PAW DFT on slabs in the DFT code, with no zero-point terms. A learned potential proposed the structures, r²SCAN+rVV10 converged them, and any other method is a single point on those. This sort of step hasn't been checked against measurements. Where 17 of our saddles' energies from the gas were set against experiments, mostly for small molecules on silicon and metals, r²SCAN+rVV10 was off by 0.38 eV on average (70% of their mean size), and too low in 16. On the same structures the error was 0.30 eV (55%) in rev-vdW-DF2, 0.28 eV (51%) in RPBE. RPBE has no dispersion term, so can put a state that dispersion binds, as it does a large adsorbed molecule, far too high. The methods' agreement is therefore also counted without it. A value “on a cluster” is a hybrid's on the slab, corrected to the named method on a cluster that is cut from it, and so isn't independent of that hybrid's."}, {"for": ["none"], "about": "Plane-wave PAW DFT on slabs in the DFT code, with no zero-point terms. A learned potential proposed the structures, r²SCAN+rVV10 converged them, and any other method is a single point on those. This sort of step hasn't been checked against measurements. Where 17 of our saddles' energies from the gas were set against experiments, mostly for small molecules on silicon and metals, r²SCAN+rVV10 was off by 0.38 eV on average (70% of their mean size), and too low in 16. On the same structures the error was 0.30 eV (55%) in rev-vdW-DF2, 0.28 eV (51%) in RPBE. RPBE has no dispersion term, so can put a state that dispersion binds, as it does a large adsorbed molecule, far too high. The methods' agreement is therefore also counted without it."}], "members": [{"member": "H", "note": "Its own record lists a doubt.", "r²SCAN+rVV10": 1.81, "CCSD(T) on a cluster": 1.92, "HSE06-D3(BJ)": 1.77, "rev-vdW-DF2": 1.66, "RPBE": 1.69, "ωB97M-V": 1.83}, {"member": "none", "note": "Its own record lists a doubt.", "r²SCAN+rVV10": 1.74, "HSE06-D3(BJ)": 1.79, "rev-vdW-DF2": 1.66, "RPBE": 1.68}], "agreement": {"margin": 0.03, "all methods but CCSD(T) on a cluster and RPBE": {"on_each_member's_sign": {"agree": 2, "disagree": 0}, "on_each_pair's_order": {"agree": 0, "disagree": 0, "too_close_to_tell": 1}}, "all methods": {"on_each_member's_sign": {"agree": 2, "disagree": 0}, "on_each_pair's_order": {"agree": 0, "disagree": 0, "too_close_to_tell": 1}}, "HSE06-D3(BJ) against r²SCAN+rVV10": {"on_each_member's_sign": {"agree": 2, "disagree": 0}, "on_each_pair's_order": {"agree": 0, "disagree": 0, "too_close_to_tell": 1}, "mean_difference": 0.005, "mean_absolute_difference_as_percent_of_the_mean_size": 2.5, "mean_absolute_difference_in_changes_between_members_as_percent_of_their_mean_size": 128.6}, "rev-vdW-DF2 against r²SCAN+rVV10": {"on_each_member's_sign": {"agree": 2, "disagree": 0}, "on_each_pair's_order": {"agree": 0, "disagree": 0, "too_close_to_tell": 1}, "mean_difference": -0.115, "mean_absolute_difference_as_percent_of_the_mean_size": 6.5, "mean_absolute_difference_in_changes_between_members_as_percent_of_their_mean_size": 100.0}, "RPBE against r²SCAN+rVV10": {"on_each_member's_sign": {"agree": 2, "disagree": 0}, "on_each_pair's_order": {"agree": 0, "disagree": 0, "too_close_to_tell": 1}, "mean_difference": -0.09, "mean_absolute_difference_as_percent_of_the_mean_size": 5.1, "mean_absolute_difference_in_changes_between_members_as_percent_of_their_mean_size": 85.7}}}, {"quantity": "the reaction energy, in eV", "methods_and_checks": [{"for": ["H"], "about": "Plane-wave PAW DFT on slabs in the DFT code, with no zero-point terms. A learned potential proposed the structures, r²SCAN+rVV10 converged them, and any other method is a single point on those. This sort of step hasn't been checked against measurements. Where 17 of our saddles' energies from the gas were set against experiments, mostly for small molecules on silicon and metals, r²SCAN+rVV10 was off by 0.38 eV on average (70% of their mean size), and too low in 16. On the same structures the error was 0.30 eV (55%) in rev-vdW-DF2, 0.28 eV (51%) in RPBE. RPBE has no dispersion term, so can put a state that dispersion binds, as it does a large adsorbed molecule, far too high. The methods' agreement is therefore also counted without it. A value “on a cluster” is a hybrid's on the slab, corrected to the named method on a cluster that is cut from it, and so isn't independent of that hybrid's."}, {"for": ["none"], "about": "Plane-wave PAW DFT on slabs in the DFT code, with no zero-point terms. A learned potential proposed the structures, r²SCAN+rVV10 converged them, and any other method is a single point on those. This sort of step hasn't been checked against measurements. Where 17 of our saddles' energies from the gas were set against experiments, mostly for small molecules on silicon and metals, r²SCAN+rVV10 was off by 0.38 eV on average (70% of their mean size), and too low in 16. On the same structures the error was 0.30 eV (55%) in rev-vdW-DF2, 0.28 eV (51%) in RPBE. RPBE has no dispersion term, so can put a state that dispersion binds, as it does a large adsorbed molecule, far too high. The methods' agreement is therefore also counted without it."}], "members": [{"member": "H", "note": "Its own record lists a doubt.", "r²SCAN+rVV10": 1.6, "CCSD(T) on a cluster": 1.59, "HSE06-D3(BJ)": 1.56, "rev-vdW-DF2": 1.25, "RPBE": 1.19, "ωB97M-V": 1.64}, {"member": "none", "note": "Its own record lists a doubt.", "r²SCAN+rVV10": 1.53, "HSE06-D3(BJ)": 1.57, "rev-vdW-DF2": 1.24, "RPBE": 1.16}], "agreement": {"margin": 0.03, "all methods but CCSD(T) on a cluster and RPBE": {"on_each_member's_sign": {"agree": 2, "disagree": 0}, "on_each_pair's_order": {"agree": 0, "disagree": 0, "too_close_to_tell": 1}}, "all methods": {"on_each_member's_sign": {"agree": 2, "disagree": 0}, "on_each_pair's_order": {"agree": 0, "disagree": 0, "too_close_to_tell": 1}}, "HSE06-D3(BJ) against r²SCAN+rVV10": {"on_each_member's_sign": {"agree": 2, "disagree": 0}, "on_each_pair's_order": {"agree": 0, "disagree": 0, "too_close_to_tell": 1}, "mean_difference": 0.0, "mean_absolute_difference_as_percent_of_the_mean_size": 2.6, "mean_absolute_difference_in_changes_between_members_as_percent_of_their_mean_size": 114.3}, "rev-vdW-DF2 against r²SCAN+rVV10": {"on_each_member's_sign": {"agree": 2, "disagree": 0}, "on_each_pair's_order": {"agree": 0, "disagree": 0, "too_close_to_tell": 1}, "mean_difference": -0.32, "mean_absolute_difference_as_percent_of_the_mean_size": 20.4, "mean_absolute_difference_in_changes_between_members_as_percent_of_their_mean_size": 85.7}, "RPBE against r²SCAN+rVV10": {"on_each_member's_sign": {"agree": 2, "disagree": 0}, "on_each_pair's_order": {"agree": 0, "disagree": 0, "too_close_to_tell": 1}, "mean_difference": -0.39, "mean_absolute_difference_as_percent_of_the_mean_size": 24.9, "mean_absolute_difference_in_changes_between_members_as_percent_of_their_mean_size": 57.1}}}]}